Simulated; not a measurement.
{"formula": "Al2Si2O7", "space_group": "C2/c", "property": "point defect", "of": {"defect": "O vacancy", "site": ["O", "8f", 0.2144, 0.4209, 0.106]}, "method": {"name": "r²SCAN supercell at one k-point, searched from several starting structures in PBEsol, corrected for its size, and set against HSE06's band edges", "program": "VASP 6.6.1, with our DFT code for the band edges and the permittivity, and pydefect 0.10.1 for the correction", "known_error": "Seven anion vacancies' levels were 0.6 eV from measured ones on average; formation energies were 0.5 eV off for Schottky and Frenkel pairs, nearly all in halides, and a like calculation of neutral oxygen vacancies was 0.8 eV off."}, "notes": ["The remaining notes are on the crystal's structure and ground state.", "The gap in r²SCAN is typically 20 to 30% too narrow, by our tests."], "caution": "Some of these results are doubtful; see the notes after them.", "structure": {"cell": {"a": 6.91, "b": 7.656, "c": 9.4, "beta": 111.5}, "sites": [["Al", "8f", 0.1753, 0.0743, 0.4782], ["Si", "8f", 0.2386, 0.2533, 0.7953], ["O", "4e", 0, 0.6817, 0.25], ["O", "8f", 0.1078, 0.0901, 0.1055], ["O", "8f", 0.2144, 0.4209, 0.106], ["O", "8f", 0.2192, 0.2685, 0.366]], "relaxed_in": "r²SCAN", "starting_structure": "a calculated one from the Materials Project"}, "values": {"host_band_gap_eV": 7.19, "stable_charges": [2, 0], "further_charges_may_be_stable": true, "transition_levels": [{"charges": "+2/0", "above_valence_band_eV": 3.48, "below_conduction_band_eV": 3.7}], "formation_energy_with_fermi_level_at_valence_band_top_eV": {"+2": -5.4, "+1": -1.17, "0": 1.57}, "formation_energy_with_fermi_level_in_mid_gap_eV": 1.57, "growth_for_these_energies": {"favours_the_defect": "most", "chemical_potentials_from_elements_at_0_K_eV": {"O": -4.53}, "in_equilibrium_with": ["the phases into which the crystal would decompose, in its place", "elemental Si", "solid SiO₂ from the Materials Project"]}, "opposite_growth": {"chemical_potentials_from_elements_at_0_K_eV": {"O": -1.1}, "in_equilibrium_with": ["the phases into which the crystal would decompose, in its place", "O₂ gas at 1000 K and 1 bar"], "adds_to_formation_energy_eV": 3.43}}, "ground_state": {"method": "r²SCAN", "program": "our DFT code", "energy_above_hull_meV_per_atom": 8, "magnetic_order": "none"}, "notes_on_the_results": {"notes": ["Charges from +2 to 0 were calculated, in a supercell of 88 atoms whose images lie 9.5 Å apart. There, at one mean-value k-point, away from Γ, VASP relaxed ten defect structures with PBEsol, and then, with r²SCAN, the best at each charge that the defect held. A relaxation stops, often at its first step in the second functional, once it is predicted to gain under 4 meV more in the first or 8 meV in the second, and that gain is counted. One that runs out of steps may have up to 50 meV left. The size correction (after Kumagai and Oba) uses a static permittivity of 5.7 to 7.1 by axis. Of three sites it is on the one that is lowest at a charge of +2, by 0.78 and 1.30 eV in PBEsol. Its other charges were started only there, and on another site its levels may differ. Of the four sites that O has, only three were calculated.", "Aligned by the mean electrostatic potential, HSE06's valence-band top lies 0.89 eV below r²SCAN's, and its conduction-band bottom 0.22 eV above r²SCAN's, whose gap is 6.07 eV with the supercell's settings. Unless it is said below, a deep level stays put while those edges move, so its depth changes by that edge's shift.", "The level (+2/0) takes more than one electron at once (negative U), and there the charge +1 lies 0.75 eV higher.", "At a charge of +2, one Si atom nearby moves 1.0 Å away from the site, and then has 4 O at 1.57 to 1.72 Å. At a charge of 0, its nearest Si (at first 1.59 Å away) moves about 0.25 Å inwards, and its nearest Al (at first 1.74 Å away) moves about 0.15 Å inwards.", "These energies put the crystal 8 meV per atom above its competing phases of other formulas, which is within the functional's error, so it is taken as level with them, which narrows the chemical potentials' range or fixes them.", "No run was made at a negative charge, since the search stops where PBEsol shows no level of the defect's own for more electrons, so such a state isn't ruled out.", "O₂ is taken as no richer than at 1000 K and 1 bar, and all else is at 0 K. With the Fermi level less than 2.70 eV above the valence-band top its energy is below zero, so it would form until it had pushed the Fermi level back.", "Only the nearest neighbours are listed, so longer bonds may be left out. HSE06 often makes so wide a gap too narrow, by a few tenths of an eV or, in the widest, by over 2 eV, so levels may lie further from one edge or both than is given, and one just inside the true gap may be missed. The edges' error also passes into the formation energies of charged states, and of those with a shallow or localised carrier."]}, "run_times": {"this_property": ["Our DFT code, r²SCAN single point (22 atoms, 45 k-points): 8 s on 4 vCPUs (AMD EPYC).", "Our DFT code, HSE06 single point (22 atoms, 30 k-points): 32 s on 16 vCPUs (AMD EPYC).", "Our DFT code, r²SCAN single point with band energies (22 atoms, 108 k-points, bands at 4 k-points): 6 s on 16 vCPUs (AMD EPYC).", "Our DFT code, r²SCAN DFPT Γ-point phonons, permittivity and Born charges with their ground state (22 atoms, 45 k-points, further k-points of its own for the field's response): 4 s on one H100 GPU.", "pydefect, finite-size charge corrections, 8 runs: 2 to 3 s each on 4 vCPUs (AMD EPYC), summing to 22 s.", "Its runs, timed or not, include those on the perfect crystal, and any on an element, but not those behind its hull of competing phases."]}}